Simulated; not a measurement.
{"formula": "NaLi3Nb4O12", "space_group": "Im-3", "property": "relaxed structure and formation energy", "method": {"name": "r²SCAN", "program": "dft", "known_error": "On oxides and halides in our tests, it missed measured formation enthalpies by 0.07 eV per atom and volumes by 1% on average. Its competing phases and elements may have used any of our builds. Put on one zero, their energies agreed within 0.13 meV per atom in nine of ten, but about one magnetic run in fifty ended in another state."}, "notes": ["A learned potential took the relaxation's first steps, and DFT finished it. No distortion of lower symmetry was looked for, except any that an order of spins or orbitals brings, so the crystal may be unstable against one.", "The hull is built from a list of measured and predicted phases of these elements, in the same method. Most of those were relaxed by a learned potential and then loosely by DFT, which in a few left the potential's cell as it was.", "In our tests the cohesive energies of 22 transition metals missed by 0.4 eV per atom on average, and a compound carries its elements' errors in proportion.", "The formation energy is relative to bcc Na, bcc Li, bcc Nb and O₂ molecules.", "Our list of phases has no other structure of this formula, so none was compared.", "The gap in r²SCAN is typically 20 to 30% too narrow, by our tests."], "values": {"formation_energy_eV_per_atom": -2.757, "energy_above_hull_meV_per_atom": 26, "cohesive_energy_eV_per_atom": 6.04, "band_gap_eV": 2.87, "gap_is_direct": false, "least_direct_gap_eV": 2.94, "density_g_per_cm3": 4.67, "volume_Å3_per_atom": 10.8, "magnetic_order": "none", "dimensions_of_bonding": 3, "is_polar": false, "nearest_neighbours_Å": {"Nb–O": 1.98, "Li–O": 2.08, "Na–O": 2.68}, "neighbours": {"Na": "12 O at 2.68 Å [NaO₁₂ icosahedron]", "Li": "8 O (4 at 2.08 and 4 at 2.80 Å) [4 more O at 3.27 Å]", "Nb": "6 O at 1.98 Å [NbO₆ octahedron]", "O": "2 Nb at 1.98 Å, 2 Li at 2.08 and 2.80 Å and 1 Na at 2.68 Å"}, "shortest_distances_of_other_pairs_Å": {"Na–Nb": 3.27, "Li–Nb": 3.27, "Na–Li": 3.78, "Li–Li": 3.78, "Nb–Nb": 3.78}, "lowest_mixture_of_other_formulas": [{"formula": "LiNbO3", "space_group": "R3c", "share_of_atoms": 0.75, "formation_energy_eV_per_atom": -2.797, "structure_is_from": "the Materials Project"}, {"formula": "NaNbO3", "space_group": "R3c", "share_of_atoms": 0.25, "formation_energy_eV_per_atom": -2.741, "structure_is_from": "the Materials Project"}], "energy_above_that_mixture_meV_per_atom": 26}, "structure": {"cell": {"a": 7.559}, "sites": [["Na", "2a", 0, 0, 0], ["Li", "6b", 0, 0.5, 0.5], ["Nb", "8c", 0.25, 0.25, 0.25], ["O", "24g", 0, 0.1882, 0.3]], "relaxed_in": "r²SCAN", "before_relaxation": {"source": "a calculated one from the Alexandria database", "space_group": "Im-3", "cell": {"a": 7.673}, "sites": [["Na", "2a", 0, 0, 0], ["Li", "6b", 0, 0.5, 0.5], ["Nb", "8c", 0.25, 0.25, 0.25], ["O", "24g", 0, 0.1884, 0.3001]]}}, "notes_on_the_results": {"notes": ["Through its 12 O, Na shares faces with 8 Nb, edges with 6 Li, and corners with 12 Li. Through its 8 O, Li shares edges with 2 Na, 4 Li and 8 Nb, and corners with 4 Na. Through its 6 O, Nb shares faces with 2 Na, edges with 6 Li, and corners with 6 Nb (Nb–O–Nb 145°).", "No moments survive from a start with parallel spins.", "The band gap is indirect, from a point near k = (0.4, 0.04, 0.37) to H. The least direct gap lies at H. Here k is in the reciprocal axes of the conventional cell."]}, "run_times": {"relaxation_and_ground_state": ["The learned potential PET-MAD, first guess at the structure, which DFT may not use (20 atoms): 11 s on 4 vCPUs (Intel Xeon).", "r²SCAN single point, 2 runs (20 atoms): 12 s (4×4×4 k-mesh, spin-polarised) and 14 s (6×6×6 k-mesh) on 4 vCPUs (Intel Xeon).", "r²SCAN relaxation (20 atoms, 4×4×4 k-mesh, 5 steps): 20 s on 4 vCPUs (Intel Xeon).", "r²SCAN single point with band energies, 3 runs (20 atoms, 4×4×4 k-mesh): from 13 s (bands at 26 k-points) to 15 s (bands at 15 k-points) on 4 vCPUs (Intel Xeon), summing to 43 s.", "Together these used 6.7 vCPU-minutes."]}}